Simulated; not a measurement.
{"step": "Rh(C2H4)2(acac)* → Rh(CH3C(O)CHC(CH2)O)(C2H4)2* + H*", "covered_by": "Si*, 16 in the cell, or 10.2 a nm²", "abbreviations": {"acac": "acetylacetonate, C5H7O2"}, "face": "Rh(111)", "about": "Part of a network of reactions for the thermal atomic layer deposition of Rh on itself. The slab was cut from the crystal at rev-vdW-DF2's lattice (a = 3.811 Å), and is 6.6 Å thick, with its lowest 50% of atoms held. In rev-vdW-DF2's tests of this slab with Cl, CO and an adatom, a finer k-mesh than the energies' moved an energy of adsorption by up to 0.01 eV (0.6%), a wider cell (where the site was the same) by 0.04 eV (2.1%), and more held layers by 0.06 eV (3.0%), where the percentages are of those energies' mean size. The clean slab has no moment in rev-vdW-DF2, but r²SCAN+rVV10 has a magnetic state that is 3 meV an atom lower, which isn't used.", "method": "Plane-wave PAW DFT in our DFT code. rev-vdW-DF2 made the structures and vibrations, from starts that learned potentials proposed, and r²SCAN+rVV10, optB88-vdW and RPBE are single points on those structures. optB88-vdW is close kin to rev-vdW-DF2, so their agreement shows little. RPBE has no dispersion, so it binds large fragments too weakly, to the slab and to each other. A star marks what is adsorbed. Energies are electronic, with no zero-point energy unless they say so. PET-MAD ran with D3 dispersion. The slab is Rh100, with its lowest 50 atoms held, in a cell of 1.57 nm² by 27.5 Å, with a dipole correction. Its k-mesh is 2×2 shifted for structures and 3×3 for energies, which are extrapolated from a Gaussian smearing of 0.2 eV. Each energy had a search for lower electronic states. rev-vdW-DF2's also tested for a magnet, and the other methods have spin only where it found one. In a bond or a structure the slab's atoms are marked (s) and the layer's (l), and z is from the slab's highest atom under the layer alone. Atoms count as bonded within 1.22 times the sum of their covalent radii plus 0.1 Å, and hollows of different stacking aren't told apart. Wavenumbers are with the slab held still, so by the reduced mass the stretch of a bond to one of its atoms is too low, by up to about half where that atom is much the lighter. The layer is held still too, so the stretch of a heavy atom's bond to one of its light atoms can be several times too low. The layer serves as the surface. Its atoms stay near their places in the lowest arrangement found in which all touch the slab, and none of the slab's moves by over about 1.8 Å. Each energy is taken against that layer alone. Whatever the equation names is added to the whole layer. Whether such a layer would form, or last at a process's temperature, isn't tested here. Each reactant and product is at its lowest found, in a cell of its own with the whole layer.", "the_layer_alone_in_rev-vdW-DF2": {"copies_by_their_bonds": {"Si to 3 Rh": 16}, "contacts_of_bonding_length_between_copies": {"Si–Si": 19}}, "search": "The learned potential PET-MAD began 18 scans and 40 guesses with the bonds half made, and refined the lowest. Another search began from a low pose of Rh(C2H4)2(acac)* that DFT had relaxed, and DFT also tried pulling that apart. DFT tried only the lowest few paths, and a lower one may exist. Moves between sites are taken to be faster than the step.", "known_errors": ["Against 15 barriers of small molecules on Ru, Rh, Ir and NiAl, derived from measurements (three are those of functionals that match molecular beams, one of them RPBE), the mean absolute error was 0.41 eV (46% of the mean size) in rev-vdW-DF2, 0.50 (55%) in r²SCAN+rVV10, 0.35 (39%) in optB88-vdW and 0.16 (18%) in RPBE. On average rev-vdW-DF2 put the 7 from the gas 0.56 eV (77%) too low, the 5 splittings on the surface 0.29 eV (31%) too low and the 3 recombinations 0.28 eV (22%) too high. In rev-vdW-DF2, 29 differences between them of over 0.2 eV (0.87 on average) were 58% off, and 86% had the right sign. So rev-vdW-DF2 missed our pass mark (0.2 eV and 25%, with differences under 50% off and 85% right in sign). RPBE met it. Trends between faces are barely tested. No measured case had a halogen, a precursor or a large ligand, or was on Mo or a silicide.", "In all 26 whole reactions that were checked against tabulated enthalpies (of metal halides, carbonyls and RuO₄), all four methods put the way from the gaseous precursor to the film too far uphill, by a mean 1.6 to 1.9 eV a molecule (47% to 57% of the mean size). Their spread doesn't show this error, and how it's shared among the steps is unknown.", "That check is of clean faces. Among spectators only two values were checked, water's binding among O on Ru and CO's barrier to burning among O on Rh (with 0.44 of a layer, against the measured 0.5), and the mean absolute error was 0.18 eV (20% of the mean size) in rev-vdW-DF2, 0.33 (37%) in r²SCAN+rVV10, 0.18 (21%) in optB88-vdW and 0.27 (30%) in RPBE. These are too few for a pass.", "A lower arrangement may exist. A fragment that is no step's reactant has seldom had such a start.", "Of 161 random states and tops on covered faces, a search twice as long from another seed found one lower by over 0.1 eV for 29 (18%), by 1.12 eV at most, and only a higher one for 25. It found one for 1 of the 2 that had none.", "In 14 random cases with no spin in the narrower cells, VASP's r²SCAN+rVV10 gave the saddles' heights over their two ends within 0.008 eV of this program's on average (1.0% of their mean size), and 0.04 eV at worst."], "outcome": "The top is a saddle that was converged on DFT's forces, with a negative curvature along its mode. DFT relaxations from its two sides gave the structures before and after it. Those could stop at 0.05 eV/Å, so either may be a shelf and no true minimum.", "top_above_the_reactants_eV": {"covered": {"rev-vdW-DF2": 1.11, "r²SCAN+rVV10": 1.11, "optB88-vdW": 1.14, "RPBE": 1.18, "range": "0.07 eV, 6% of their mean size (0.03 eV without RPBE)"}}, "top_above_the_free_molecule_eV": {"covered": {"rev-vdW-DF2": -2.58, "r²SCAN+rVV10": -3.17, "optB88-vdW": -2.65, "RPBE": -0.31, "range": "2.86 eV, 131% of their mean size (0.59 eV without RPBE)", "signs": "agree"}, "clean": {"rev-vdW-DF2": -2.02, "r²SCAN+rVV10": -2.73, "optB88-vdW": -1.94, "RPBE": 1.02}}, "rise_of_the_top_from_the_clean_face_eV": {"rev-vdW-DF2": -0.56, "r²SCAN+rVV10": -0.44, "optB88-vdW": -0.71, "RPBE": -1.33, "range": "0.89 eV, 117% of their mean size (0.27 eV without RPBE)", "signs": "agree"}, "rates": {"about": "By transition-state theory, at kT/h over the highest in free energy of the top and the two sides, with no tunnelling, diffusion or count of equivalent paths. Where two fragments meet, a constant is per site, and is to be multiplied by both coverages. The adsorbate's atoms vibrate harmonically on a rigid slab, with imaginary modes and those under 50 cm⁻¹ raised to that, which understates the entropy of what is loosely bound. They leave out the layer's own vibrations and the entropy of its arrangements. The products apart have no energy here, so no rise to them is counted.", "°C": [200, 300, 400], "forward": {"rev-vdW-DF2_zero_point_change_to_the_top_eV": -0.18, "rev-vdW-DF2_prefactor_over_the_top_at_300_°C_per_s": "3.6e+12", "log10_rate_constant_per_s": {"rev-vdW-DF2": [2.6, 4.4, 5.7], "r²SCAN+rVV10": [2.6, 4.4, 5.6], "optB88-vdW": [2.3, 4.1, 5.5], "RPBE": [1.9, 3.8, 5.2], "range": [0.7, 0.6, 0.5], "range_without_RPBE": [0.3, 0.3, 0.2]}}, "from_the_gas": {"about": "Of an ideal gas that is trapped at every collision, and then either leaves or takes this step, on 15 sites a nm².", "collisions_per_site_and_s_at_10_Pa": [5000.0, 4600.0, 4200.0], "log10_chance_per_collision": {"rev-vdW-DF2": [0.0, 0.0, 0.0], "r²SCAN+rVV10": [0.0, 0.0, 0.0], "optB88-vdW": [0.0, 0.0, 0.0], "RPBE": [-2.0, -2.8, -3.3], "range": [2.0, 2.8, 3.3], "range_without_RPBE": [0.0, 0.0, 0.0]}}}, "in_rev-vdW-DF2": {"apart": {"Rh(C2H4)2(acac)*": "Rh to 2 Si; C to 1 Si; O to 1 Si (×2)"}, "along_the_path": {"before": {"eV_against_the_top_on_the_structures_mesh": -1.1, "parting_C23–H24_Å": 1.1, "bonded": "Rh to 2 Si; C to 1 Si; O to 1 Si (×2)"}, "top": {"eV_against_the_top_on_the_structures_mesh": 0.0, "parting_C23–H24_Å": 1.87, "bonded": "Rh to 2 Si; C to 1 Si; O to 1 Si (×2); H to 1 Si"}, "after": {"eV_against_the_top_on_the_structures_mesh": -0.5, "parting_C23–H24_Å": 2.92, "bonded": "Rh to 2 Si; O to 1 Si (×2); H to 1 Si"}}, "at_the_top": {"bonds_to_the_slab_Å": {"Rh1–Si(l)": [2.32, 2.34], "C18–Si(l)": [2.06], "O19–Si(l)": [1.72], "H24–Si(l)": [1.57], "O27–Si(l)": [1.72]}, "own_bonds_Å": {"Rh1–C2": 2.14, "Rh1–C5": 2.21, "C2–C5": 1.41, "Rh1–C8": 2.29, "Rh1–C11": 2.22, "C8–C11": 1.39, "C14–C18": 1.51, "C18–O19": 1.44, "C18–C20": 1.46, "C20–C22": 1.4, "C22–C23": 1.39, "C22–O27": 1.38}, "bader_charge_e": -2.7, "bader_charges_e": {"Rh1": -0.05, "C2": -0.09, "C5": -0.12, "C8": -0.1, "C11": -0.1, "C14": 0.04, "C18": 0.02, "O19": -1.29, "C20": -0.07, "C22": 0.5, "C23": -0.05, "O27": -1.35}, "work_function_eV": {"the_layer_alone": 5.13, "with_it": 4.3}, "wavenumbers_cm-1": "408i 54 61 69 85 102 121 128 143 152 158 186 204 222 228 248 274 281 297 311 331 354 396 409 446 462 530 569 612 631 635 641 702 716 767 785 798 801 805 872 891 895 908 927 935 945 950 992 1015 1069 1169 1175 1189 1195 1232 1264 1283 1350 1398 1410 1411 1420 1426 1427 1482 1497 1587 2930 2989 2999 3023 3027 3028 3035 3063 3065 3095 3103 3105 3126 3167", "structure_Å": "Rh1 0.00 0.00 3.64; C2 -1.85 0.38 4.65; H3 -1.69 1.16 5.40; H4 -2.64 0.60 3.93; C5 -1.52 -0.97 4.93; H6 -2.03 -1.78 4.42; H7 -1.06 -1.24 5.89; C8 1.25 1.62 4.67; H9 0.63 2.51 4.77; H10 2.20 1.77 4.15; C11 1.07 0.53 5.51; H12 1.86 -0.22 5.62; H13 0.33 0.56 6.31; C14 1.79 -3.44 4.43; H15 1.47 -2.87 5.32; H16 0.90 -3.78 3.88; H17 2.36 -4.32 4.76; C18 2.65 -2.54 3.55; O19 1.84 -1.46 3.04; C20 3.91 -2.10 4.12; H21 4.44 -2.79 4.78; C22 4.45 -0.82 3.93; C23 5.61 -0.37 4.55; H24 6.87 -0.74 3.22; H25 5.87 0.69 4.50; H26 6.10 -0.99 5.30; O27 3.85 0.04 3.04; Si(l) 0.40 1.33 1.78; Si(l) -0.84 -1.03 1.72; Si(l) 3.05 -3.39 1.71; Si(l) 2.70 -0.51 1.89; Si(l) 7.21 -0.95 1.71"}}, "notes": ["The two faces' tops are bound in unlike ways, so their difference includes a change of path."], "doubts": ["Some of these results are doubtful; see the notes after them."], "notes_on_the_results": {"doubts": ["Rh(C2H4)2(acac)* moves an atom of the slab or the layer by 1.03 Å, so it doesn't simply lie on the face as that was cut.", "Rh(C2H4)2(acac)* is 0.28 eV higher in rev-vdW-DF2 in the lowest pose found with no bond past the usual limit.", "In rev-vdW-DF2 1 of 4 starts of Rh(C2H4)2(acac)* didn't stay as they were. The lowest of those became Rh(C2H4)2* + acac*, 0.32 eV above the given state, which may be short-lived.", "The top moves an atom of the slab or the layer by 1.02 Å, so it doesn't simply lie on the face as that was cut."]}, "run_times": ["a search for a fragment's layers with the learned potential PET-MAD (133 atoms): 6,800 s on 16 vCPUs (Intel Xeon).", "anneals by molecular dynamics, and relaxations with a learned potential, and not DFT (116 atoms): 136 s on one shared H100.", "relaxations with a learned potential, and not DFT (116 atoms): 2 s on one shared H100.", "rev-vdW-DF2 relaxation of a slab in our DFT code, 5 runs (116 atoms): 105 to 143 s each on 16 vCPUs (AMD EPYC, Intel Xeon).", "rev-vdW-DF2 single point on a slab in our DFT code, with a search for lower electronic states, 4 runs (116 to 143 atoms): 72 to 1,750 s each on 16 vCPUs (AMD EPYC, Intel Xeon).", "a search for a fragment's poses with the learned potential PET-MAD (143 atoms): 3,587 s on 16 vCPUs (AMD EPYC).", "a search for a step's saddles with the learned potential PET-MAD, 2 runs (143 atoms): 2,024 to 2,540 s each on 16 vCPUs (AMD EPYC).", "rev-vdW-DF2 search for a saddle and its ends in our DFT code, with the learned potential PET-MAD choosing the steps, 4 runs (143 atoms): 2,064 to 5,190 s each on 16 vCPUs (AMD EPYC, Intel Xeon).", "r²SCAN+rVV10 single point on a slab in our DFT code, with a search for lower electronic states, 2 runs (116 to 143 atoms): 565 to 1,183 s each on 16 vCPUs (AMD EPYC, Intel Xeon).", "optB88-vdW single point on a slab in our DFT code, with a search for lower electronic states, 2 runs (116 to 143 atoms): 141 to 156 s each on 16 vCPUs (AMD EPYC, Intel Xeon).", "RPBE single point on a slab in our DFT code, with a search for lower electronic states, 2 runs (116 to 143 atoms): 238 to 378 s each on 16 vCPUs (Intel Xeon).", "rev-vdW-DF2 force constants of an adsorbate by finite differences in our DFT code, 5 runs (143 atoms): 1,662 to 3,452 s each on 16 vCPUs (AMD EPYC, Intel Xeon)."]}